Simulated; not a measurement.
{"formula": "Pt8Zn2Ge", "space_group": "C2/m", "property": "Bader charges", "method": {"name": "r²SCAN, with Bader's analysis of the density", "program": "our DFT code", "known_error": "In our tests on over 100 crystals, our DFT code's and VASP's mean charges of an element differed by 0.01 e in the median, and by about 0.3 e at most, in perchlorates, where our DFT code's match a calculation with all the electrons."}, "notes": ["Sites are numbered by element in the order of the structure's list, and are given only where an element's atoms differ by 0.05 e or more.", "A Bader charge is not an oxidation state: in a salt it's usually smaller, and in an alloy it also counts how the atoms share the space.", "Our own script averages the atoms' charges, and gives any maximum of the density on a bond between two like atoms of a non-metal or metalloid to those atoms.", "Electrons between the atoms, as in an electride, count as an atom's unless the density has a maximum there.", "The values leave out spin–orbit coupling."], "structure": {"cell": {"a": 14.011, "b": 4.104, "c": 5.885, "beta": 102.15}, "sites": [["Pt", "4i", 0.0917, 0, 0.4451], ["Pt", "4i", 0.1685, 0, 0.9223], ["Pt", "4i", 0.341, 0, 0.7774], ["Pt", "4i", 0.4612, 0, 0.2577], ["Zn", "4i", 0.2805, 0, 0.3407], ["Ge", "2a", 0, 0, 0]], "relaxed_in": "r²SCAN", "starting_structure": "a calculated one from the Alexandria database"}, "values": {"mean_charges_e": {"Pt": -0.29, "Zn": 0.74, "Ge": 0.8}, "charges_of_unlike_sites_e": {"Pt1": -0.25, "Pt2": -0.33, "Pt3": -0.33, "Pt4": -0.24}, "mean_basin_volumes_Å3": {"Pt": 16.7, "Zn": 10.0, "Ge": 11.4}}, "ground_state": {"method": "r²SCAN", "program": "our DFT code", "energy_above_hull_meV_per_atom": 93, "magnetic_order": "none"}, "run_times": {"this_property": ["Our DFT code, r²SCAN single point with Bader charges (11 atoms, 576 k-points): 20 s on 16 vCPUs (Intel Xeon)."]}}